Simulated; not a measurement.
{"material": "amorphous Zr₅₂Ba₃₃Hf₁₅ oxide", "nominal_atomic_percent": {"Ba": 12.36, "Hf": 5.62, "O": 62.55, "Zr": 19.48}, "how_its_cells_were_made": "The learned potential PET-MAD-S 1.6 cooled 6 melts of about 100 atoms (starting temperature 3900 to 4400 K) at 86 to 97 K/ps, with its pressure corrected to DFT's, to 45% of their starting temperature, and then to 300 K in a few ps. VASP, in r²SCAN+rVV10 without spin, then relaxed each glass's atoms and volume at 0 K. Springs kept the hot anions from pairing. So fast a quench leaves more disorder than a real glass has, and the composition may really crystallise or unmix.", "cell": "Number 1 of 6. One cell's values scatter about the glass's.", "atoms_in_the_cell": {"Ba": 12, "Hf": 6, "O": 62, "Zr": 19}, "structure": {"method": "A learned potential's quench, last relaxed in r²SCAN+rVV10 by our DFT code.", "cubic_cell_side_angstrom": 11.447, "positions_angstrom": {"Ba": [[1.93, 11.01, 4.04], [0.06, 10.77, 8.15], [5.49, 2.71, 5.59], [8.31, 3.17, 1.79], [8.71, 7.75, 8.48], [8.11, 8.0, 1.98], [7.44, 11.12, 10.85], [4.1, 2.26, 2.05], [4.86, 10.3, 7.37], [8.31, 3.96, 8.61], [4.12, 5.45, 7.63], [9.3, 5.26, 5.06]], "Hf": [[2.38, 8.52, 9.28], [0.98, 7.64, 6.47], [5.68, 5.47, 2.81], [0.05, 7.57, 3.31], [0.34, 2.29, 2.16], [0.32, 9.43, 0.5]], "O": [[6.44, 6.16, 9.85], [5.65, 9.63, 2.98], [4.78, 5.82, 4.63], [10.87, 3.66, 9.86], [4.27, 4.97, 1.26], [9.42, 1.18, 9.25], [1.62, 5.2, 11.28], [4.65, 8.36, 5.55], [10.13, 5.61, 7.57], [11.1, 0.74, 3.47], [7.04, 5.95, 6.81], [7.18, 6.5, 3.79], [11.3, 9.55, 2.58], [9.83, 8.03, 4.29], [10.78, 3.87, 1.24], [6.97, 0.18, 5.76], [8.86, 10.25, 7.81], [10.25, 6.24, 10.35], [6.53, 0.81, 8.63], [6.9, 5.52, 1.17], [4.18, 7.87, 8.56], [4.09, 4.22, 9.99], [8.96, 2.43, 6.51], [9.87, 0.04, 5.88], [9.65, 9.92, 0.66], [10.17, 6.39, 2.23], [0.33, 3.51, 6.01], [1.61, 8.46, 4.58], [1.17, 1.72, 9.09], [6.13, 3.66, 3.23], [4.15, 7.45, 2.41], [1.18, 2.38, 0.21], [0.99, 0.98, 6.13], [1.94, 0.88, 1.92], [10.13, 1.31, 0.96], [5.89, 3.52, 8.01], [1.77, 4.16, 8.41], [2.31, 9.77, 1.07], [3.6, 7.71, 11.17], [7.55, 8.65, 6.06], [0.49, 11.25, 10.99], [10.7, 8.59, 6.75], [8.54, 10.2, 3.7], [2.01, 6.1, 3.1], [6.09, 8.84, 0.35], [4.88, 0.79, 3.96], [0.15, 6.22, 4.97], [1.37, 6.83, 8.31], [4.5, 11.29, 0.77], [1.99, 9.17, 7.37], [2.99, 3.56, 5.81], [6.5, 2.99, 10.85], [6.56, 9.24, 9.14], [7.7, 0.61, 2.21], [0.55, 8.68, 10.12], [3.77, 1.66, 7.72], [1.66, 3.33, 3.22], [10.13, 3.05, 3.74], [0.84, 7.42, 1.19], [2.49, 6.27, 5.84], [3.59, 1.84, 10.66], [3.01, 10.35, 9.79]], "Zr": [[2.51, 0.2, 11.39], [1.92, 2.41, 7.16], [11.09, 5.66, 0.6], [8.26, 0.6, 7.34], [10.6, 1.89, 5.31], [3.38, 7.36, 4.38], [0.03, 5.37, 8.88], [2.74, 6.45, 1.15], [10.92, 1.72, 10.47], [9.25, 9.51, 5.57], [9.71, 11.15, 2.32], [5.71, 4.77, 11.12], [6.36, 7.17, 5.5], [2.2, 3.37, 10.25], [4.46, 9.4, 1.35], [5.14, 2.19, 9.17], [6.57, 11.23, 3.73], [1.57, 4.62, 4.77], [5.52, 7.93, 10.04]]}}, "density": {"method": "The volume that VASP's r²SCAN+rVV10 gave after the learned potential's quench.", "known_error": "It was 4% from the measured density (root mean square) in 45 oxide glasses and dense films.", "g_per_cm3": 6.03}, "thermal_conductivity": {"method": "Calculated by the harmonic theory of Allen and Feldman, in r²SCAN+rVV10 without spin, by our plane-wave PAW DFT code. That relaxed the cell's atoms again at its volume, to 0.003 eV/Å, and found its force constants by perturbation theory, at 500 eV and Γ. They were interpolated to 4×4×4 wavevectors, with the long-ranged forces of the Born charges. A mode's diffusivity sums its couplings to the others by the heat flux, and we gave that sum's delta function a Gaussian's standard deviation of 0.96 meV, which is four spacings of the lower half of the modes. The modes have Bose–Einstein statistics, and the structure is frozen at every temperature. Anharmonicity, the long free paths of sound waves, any electrons' heat and a film's interfaces are left out.", "known_error": "It usually reads low, and it failed its check on films. For about 55 bulk oxide glasses at room temperature, it gave a median 0.8 of the measured value, and 0.65 to 1.1 for eight in ten. About a quarter of those were measured as diffusivities, which we multiplied by our own heat capacities. For 19 oxide and nitride films the median was 0.8 too, but that range was 0.5 to 1.6, and it predicted the changes between one laboratory's films no better than assuming none. In–Zn and In–Ga–Zn oxides read 0.45 to 0.75, and no oxide of Hf or Zr could be checked. Other temperatures are nearly unchecked, and the cold values can be much lower still, as Si₃N₄'s was at 100 K.", "at_300_k_w_per_m_k": 0.658, "along_x_y_and_z_at_300_k_w_per_m_k": [0.598, 0.694, 0.682], "by_temperature_w_per_m_k": {"100 K": 0.35, "150 K": 0.472, "200 K": 0.558, "250 K": 0.617, "300 K": 0.658, "400 K": 0.708, "500 K": 0.734, "600 K": 0.75}}, "dielectric_response": {"method": "Perturbation theory in r²SCAN+rVV10 by our DFT code, on a shifted 2×2×2 mesh, with the ions' part from the harmonic modes at Γ. One soft mode can dominate that part in a cell.", "known_error": "These weren't themselves checked against measurements. In 356 oxide cells both constants were a median 2% above those of a method in VASP, whose static constant erred by about 25% against measured oxides. That one was 1.6 to 1.8 times too high for five of nine films with much La or Zr, and only 0.4 to 0.6 of the four highest measured constants, those of Nb₂O₅, SrTa₂O₆, LaLuO₃ and a bismuth borate.", "electronic_dielectric_constant": 4.06, "static_dielectric_constant": 18.7, "mean_born_charges_e": {"Ba": 2.81, "Hf": 4.8, "O": -2.47, "Zr": 4.76}}, "run_times": ["r²SCAN+rVV10 relaxation, perturbation theory with a field and Allen–Feldman sums in our DFT code (99 atoms): 738 s on 16 vCPUs (AMD EPYC)."]}